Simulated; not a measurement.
{"formula": "LaPd2SnAs", "space_group": "P4/nmm", "property": "Bader charges", "method": {"name": "r²SCAN, with Bader's analysis of the density", "program": "our DFT code", "known_error": "In our tests on over 100 crystals, our DFT code's and VASP's mean charges of an element differed by 0.01 e in the median, and by about 0.3 e at most, in perchlorates, where our DFT code's match a calculation with all the electrons."}, "notes": ["Sites are numbered by element in the order of the structure's list, and are given only where an element's atoms differ by 0.05 e or more.", "A Bader charge is not an oxidation state: in a salt it's usually smaller, and in an alloy it also counts how the atoms share the space.", "Our own script averages the atoms' charges, and gives any maximum of the density on a bond between two like atoms of a non-metal or metalloid to those atoms.", "Electrons between the atoms, as in an electride, count as an atom's unless the density has a maximum there.", "The values leave out spin–orbit coupling."], "structure": {"origin_choice": 2, "cell": {"a": 4.62, "c": 10.05}, "sites": [["La", "2c", 0.25, 0.25, 0.2682], ["Pd", "2a", 0.75, 0.25, 0], ["Pd", "2c", 0.25, 0.25, 0.6037], ["Sn", "2c", 0.25, 0.25, 0.8675], ["As", "2b", 0.75, 0.25, 0.5]], "relaxed_in": "r²SCAN", "starting_structure": "a calculated one from the Open Quantum Materials Database"}, "values": {"mean_charges_e": {"La": 1.63, "Pd": -0.68, "Sn": 0.11, "As": -0.4}, "charges_of_unlike_sites_e": {"Pd1": -0.79, "Pd2": -0.56}, "mean_basin_volumes_Å3": {"La": 22.8, "Pd": 20.9, "Sn": 22.8, "As": 19.7}}, "ground_state": {"method": "r²SCAN", "program": "our DFT code", "energy_above_hull_meV_per_atom": 124, "magnetic_order": "none"}, "run_times": {"this_property": ["Our DFT code, r²SCAN single point with Bader charges (10 atoms, 432 k-points): 58 s on 4 vCPUs (Intel Xeon)."]}}